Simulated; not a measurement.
{"formula": "RbH2PO4", "space_group": "I-42d", "property": "effective masses", "method": {"name": "r²SCAN without spin–orbit coupling or phonons, as the bare bands' conductivity masses, averaged over each edge's carriers at 300 K", "program": "The DFT code and BoltzTraP2 26.3.1", "known_error": "We have no test on bands as narrow as its holes', whose masses depend strongly on the functional, and whose real carriers often hop as small polarons, while in our tests the electrons' masses of 12 semiconductors were 8% off HSE06's."}, "notes": ["A carrier's mass is the harmonic mean over directions.", "The distance to the next band is the least at one k-point, among the states within 0.1 eV of the edge.", "Coordinates of k are in the reciprocal axes of the conventional cell.", "The remaining notes are on the crystal's structure and ground state.", "A real form can lie above another if it is made at high pressure or temperature. DFT can also misrank two forms, as r²SCAN puts rutile above anatase, and hcp Co above bcc.", "The gap in r²SCAN is typically 20 to 30% too narrow, by our tests."], "caution": "The crystal's structure or ground state is in some doubt; see the notes after the results.", "structure": {"cell": {"a": 7.565, "c": 7.265}, "sites": [["Rb", "4a", 0, 0, 0], ["H", "8d", 0.3639, 0.25, 0.125], ["P", "4b", 0, 0, 0.5], ["O", "16e", 0.0916, 0.6406, 0.8711]], "relaxed_in": "r²SCAN", "starting_structure": "a calculated one from the Materials Project"}, "values": {"electron_mass_mₑ": 0.5, "electron_masses_by_direction_mₑ": {"in the ab plane": 0.49, "along c": 0.54}, "electron_density_of_states_mass_mₑ": 0.5, "effective_density_of_conduction_states_at_300_K_per_cm3": 8.8e+18, "conduction_bottom_at": "Γ", "distance_to_the_next_conduction_band_eV": 1.96, "hole_mass_mₑ": 14, "hole_masses_by_direction_mₑ": {"in the ab plane": 16, "along c": 11}, "hole_density_of_states_mass_mₑ": 20, "effective_density_of_valence_states_at_300_K_per_cm3": 2.3e+21, "valence_top_at": "near k = (0.25, 0.25, 0)", "distance_to_the_next_valence_band_eV": 0.0}, "ground_state": {"method": "r²SCAN", "program": "dft", "energy_above_hull_meV_per_atom": 10, "magnetic_order": "none"}, "notes_on_the_results": {"notes": ["The remaining notes are on the crystal's structure and ground state.", "The crystal lies 10 meV per atom above another structure of this formula, one from the Materials Project in space group Fdd2."]}, "run_times": {"this_property": ["r²SCAN single point with band energies, 3 runs (16 atoms, 45 k-points): from 8 s (bands at 1 k-point) to 17 s (bands at 36 k-points) on 4 vCPUs (AMD EPYC), summing to 39 s.", "r²SCAN single point with band energies, 3 runs (16 atoms, 45 k-points): from 9 s (bands at 144 k-points) to 22 s (bands at 320 k-points) on 16 vCPUs (AMD EPYC), summing to 45 s.", "BoltzTraP2, band interpolation and Boltzmann transport (16 atoms, 6 bands, 195 irreducible k-points): 5 s on 4 vCPUs (AMD EPYC).", "Together these used 15 vCPU-minutes."]}}